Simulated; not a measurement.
{"what": "The passage of one Al atom through monolayer 1T-HfS₂ with two S vacancies, one in each face and as close as they can be.", "series": ["Metals through monolayer 1T-HfS₂ with two S vacancies, one in each face and as close as they can be (the metal changes)", "Al through openings in monolayer 1T-HfS₂ (the opening changes)", "Al through sheets with two chalcogen vacancies, one in each face and as close as they can be (the sheet changes)"], "method": "Plane-wave PAW DFT in our DFT code, with a smooth cutoff about 330 eV, Gaussian smearing of 0.01 eV, a dipole correction and a search for lower electronic states at each minimum and top. Structures, and every value that names no other method, are from r²SCAN+rVV10 on Γ alone, at its own lattice constant. The values of HSE06+rVV10, rev-vdW-DF2, RPBE are single points at those structures, and not their own minima or saddles. HSE06's rVV10 has our DFT code's own fitted damping. RPBE has no dispersion. Each value under energies includes the change that r²SCAN+rVV10 gave on a Γ-centred 3×3 k-mesh. The periodic cell is neutral, with one guest, and the sheet free-standing, with no substrate, metal film or field. Energies are static, with no zero-point or thermal terms, and with collinear spin and no spin–orbit coupling.", "search": "The learned potential PET-MAD-S 1.6 proposed the structures: it dropped the atom on up to ten spots of each face (or of one, where they're alike) and put it at 16 random places in the sheet, all within 3.4 Å of the defect's middle, and relaxed 8 ways through, of which 3 had their minima relaxed in DFT. The minima and tops given here were then relaxed in r²SCAN+rVV10, with every atom free and the cell fixed, the tops by a climbing elastic band. The atom was also dropped into the widest channel in r²SCAN+rVV10 itself. The path is the lowest over all those hops, which may be joined through copies by symmetry. Hops that looked far lower than the highest weren't climbed. No path was tried on which the atom stays behind in place of one of the sheet's, so a lower route may exist.", "lab_check": "The barriers are unchecked, as we found no measured one for a metal's passage through a known opening. Against related measurements, mostly on supported sheets or bulk crystals, r²SCAN+rVV10 missed two of our marks. Taking a top under the free atom's energy plus 0.3 eV as passable, it gave 4 of 5 reported outcomes (3 of them inferred with DFT's help), but not the only one that was blocked, Au at bilayer silica. For K on graphene it gave a binding 46% (0.46 eV) stronger, and a height just over 7% lower, than those on graphite, against marks of 25% and 7%. It met our marks on 6 bond lengths in graphene's holes (1.2% off on average; 4 are EXAFS fits of N-doped carbon powders) and on adatoms' sites and magnetism (5 of 6 right, but not Co's site).", "known_errors": "The search can miss a lower path or minimum. A second one, with other random starts and twice the effort, moved 5 of 58 random cases' barriers by over 0.1 eV: one down by 0.4 eV (53%), and four up by 8 to 14%. Another learned potential led DFT to a barrier over 0.1 eV lower in 2 of 27 (by 4 to 5%), and to such a deeper minimum in 1 of 28 (by 7% of its binding). Cells about twice as large moved 10 barriers by 0.05 eV on average (1.5% of their mean, but 45% of the smallest), and their binding energies by up to 7%, though the cases that depend most on the k-mesh weren't among them. In 4 cases VASP, on the same structures, differed by up to 0.02 eV in the barrier (at most 8%) and up to 0.13 eV in the binding energy (29% of that one).", "definitions": "A minimum counts if the guest has pulled none of the sheet's atoms from its place and lies within 4.2 Å of the defect's axis, or else only where no other was found. A landing is the lowest such one that an atom dropped from that side relaxed into, which can lie within the sheet, or at which the proposed paths stopped at over 1.9 Å from the middle on that side, if the way from there has the same top. A barrier is the path's top over that landing, so it leaves out the energy to get away again afterwards. The binding energy is the free atom's and the empty sheet's, less that of the deepest minimum that counts, which needn't lie on the path. A height is over the sheet's middle plane, as that lies about the atom. The solid metal is fcc Al.", "empty_sheet": {"cell": "Hf16S30", "unstrained_lattice_constant_A": 3.633, "faces_are_alike": true, "widest_straight_channel_radius_to_the_nuclei_A": 2.2, "cell_moment_muB": {"r²SCAN+rVV10": 2.0, "HSE06+rVV10": 2.0, "rev-vdW-DF2": 2.0, "RPBE": 2.0}, "about_the_moments": "On the finer k-mesh r²SCAN+rVV10 gives the cell 1.78 μB, so these moments, and the splitting of any levels, come partly from the coarser one.", "highest_filled_and_lowest_empty_level_from_the_upper_vacuum_eV": {"r²SCAN+rVV10": [-5.05, -4.95], "HSE06+rVV10": [-5.07, -4.81]}, "about": "This is the lowest form that was found from starts near the plain cut. One whose atoms have hopped to other sites could be lower.", "largest_move_as_the_opening_relaxed_A": 0.38}, "free_atom_moment_muB": {"r²SCAN+rVV10": 1.0, "HSE06+rVV10": 1.0, "rev-vdW-DF2": 1.0, "RPBE": 1.0}, "energies": {"barrier_from_above_eV": {"r²SCAN+rVV10": 0.88, "HSE06+rVV10": 0.73, "rev-vdW-DF2": 0.91, "RPBE": 1.05}, "binding_energy_eV": {"r²SCAN+rVV10": 2.91, "HSE06+rVV10": 2.94, "rev-vdW-DF2": 2.66, "RPBE": 2.32}, "top_over_the_free_atom_eV": {"r²SCAN+rVV10": -2.02, "HSE06+rVV10": -2.2, "rev-vdW-DF2": -1.76, "RPBE": -1.26}, "deepest_minimum_over_the_solid_metal_eV": {"r²SCAN+rVV10": 0.83}, "top_over_the_solid_metal_eV": {"r²SCAN+rVV10": 1.71}, "deepest_minimum_over_an_adatom_on_the_perfect_sheet_eV": {"r²SCAN+rVV10": -0.56, "HSE06+rVV10": -0.58, "rev-vdW-DF2": -0.19, "RPBE": -0.27}, "top_over_an_adatom_on_the_perfect_sheet_eV": {"r²SCAN+rVV10": 0.32, "HSE06+rVV10": 0.15, "rev-vdW-DF2": 0.72, "RPBE": 0.78}}, "rates": {"about": "log₁₀ of the passages a second of an atom at the upper landing, by Arrhenius's law with an assumed, and not calculated, attempt frequency of 10¹³ per second. It leaves out getting away on the far side, and the atom's leaving by easier ways.", "at_100_C": {"r²SCAN+rVV10": 1.1, "HSE06+rVV10": 3.1, "rev-vdW-DF2": 0.7, "RPBE": -1.2, "spread_in_decades": 4.3}, "at_400_C": {"r²SCAN+rVV10": 6.4, "HSE06+rVV10": 7.5, "rev-vdW-DF2": 6.2, "RPBE": 5.1, "spread_in_decades": 2.4}}, "landing_from_above": {"height_A": 1.77, "nearest_neighbours_A": {"S": [2.37, 2.37], "Hf": [2.79, 2.79]}, "guest_hirshfeld_moment_muB": 0.14, "guest_bader_charge_e": 0.55, "largest_move_of_a_sheet_atom_A": 0.25, "cell_moment_muB": {"r²SCAN+rVV10": 3.0, "HSE06+rVV10": 3.0, "rev-vdW-DF2": 3.0, "RPBE": 3.0}, "about_the_moments": "On the finer k-mesh r²SCAN+rVV10 gives the cell 1.0 μB, so these moments, and the splitting of any levels, come partly from the coarser one.", "highest_filled_and_lowest_empty_level_from_the_upper_vacuum_eV": {"r²SCAN+rVV10": [-4.98, -4.83], "HSE06+rVV10": [-5.0, -4.68]}}, "top_of_the_path": {"height_A": -0.0, "nearest_neighbours_A": {"S": [2.6, 2.6], "Hf": [2.61, 2.61]}, "guest_hirshfeld_moment_muB": 0.35, "guest_bader_charge_e": 0.38, "largest_move_of_a_sheet_atom_A": 0.81, "cell_moment_muB": {"r²SCAN+rVV10": 3.0, "HSE06+rVV10": 3.0, "rev-vdW-DF2": 1.0, "RPBE": 3.0}, "about_the_moments": "On the finer k-mesh r²SCAN+rVV10 gives the cell 0.11 μB, so these moments, and the splitting of any levels, come partly from the coarser one.", "highest_filled_and_lowest_empty_level_from_the_upper_vacuum_eV": {"r²SCAN+rVV10": [-5.11, -4.97], "HSE06+rVV10": [-5.17, -4.82]}, "energy_of_bending_the_sheet_alone_eV": 1.67}, "path": {"about": "From above to below, in r²SCAN+rVV10, without the finer mesh. Energies count from the landing from above, and the images' include the smearing's entropy.", "steps": [{"minimum_eV": 0.0, "height_A": 1.77, "nearest_neighbours_A": {"S": [2.37, 2.37], "Hf": [2.79, 2.79]}}, {"hop": "climbed", "images_height_A": [1.77, 1.63, 1.38, 0.85, -0.0, -0.76, -1.27, -1.51, -1.63, -1.77], "images_eV": [0.05, 0.27, 0.54, 0.78, 1.03, 0.82, 0.59, 0.46, 0.21, 0.05], "images_cell_moment_muB": [1.0, 1.0, 1.0, 1.0, 1.0, 1.0, 1.0, 1.0, 1.0, 1.0]}, {"minimum_eV": 0.0, "height_A": -1.77, "nearest_neighbours_A": {"S": [2.37, 2.37], "Hf": [2.79, 2.79]}}], "crosses_this_far_from_the_axis_A": 0.0}, "structures": {"about": "Cartesian positions in Å, from r²SCAN+rVV10, of the guest and of 24 of the sheet's atoms about its way.", "cell": [[14.533, 0.0, 0.0], [-7.267, 12.586, 0.0], [0.0, 0.0, 17.0]], "empty": ["Hf -1.06 1.83 0.00", "Hf -2.77 4.80 0.00", "S -0.89 3.70 1.48", "S -2.76 2.62 -1.48", "Hf 2.77 -4.80 0.00", "Hf 1.06 -1.83 0.00", "S 2.75 -2.62 1.48", "S 0.89 -3.70 -1.48", "Hf 2.98 1.72 -0.24", "S 4.49 0.56 1.36", "S 2.60 -0.50 -1.38", "Hf 0.92 4.74 -0.04", "S 2.73 3.61 1.36", "S 0.87 2.50 -1.38", "Hf 4.57 -1.57 -0.05", "S 4.68 2.70 -1.57", "S -4.68 -2.70 1.57", "Hf -4.57 1.57 0.05", "S -2.60 0.50 1.38", "S -4.49 -0.56 -1.36", "Hf -0.92 -4.74 0.05", "Hf -2.97 -1.72 0.24", "S -0.87 -2.50 1.38", "S -2.73 -3.61 -1.36"], "landing_from_above": ["Al -0.47 -0.28 1.77", "Hf -1.02 1.72 -0.11", "Hf -2.75 4.76 0.01", "S -0.89 3.61 1.42", "S -2.80 2.61 -1.48", "Hf 2.75 -4.76 0.01", "Hf 0.97 -1.74 -0.11", "S 2.68 -2.58 1.42", "S 0.86 -3.73 -1.48", "Hf 2.94 1.70 -0.18", "S 4.47 0.54 1.39", "S 2.62 -0.49 -1.44", "Hf 0.91 4.75 -0.05", "S 2.70 3.60 1.39", "S 0.88 2.51 -1.43", "Hf 4.57 -1.59 -0.05", "S 4.65 2.68 -1.50", "S -4.55 -2.63 1.49", "Hf -4.56 1.57 0.05", "S -2.70 0.51 1.57", "S -4.48 -0.52 -1.42", "Hf -0.92 -4.74 0.05", "Hf -2.82 -1.63 0.07", "S -0.91 -2.60 1.57", "S -2.69 -3.62 -1.42"], "top_of_the_path": ["Al 0.00 0.00 0.00", "Hf -1.48 2.05 0.65", "Hf -2.85 4.88 0.17", "S -0.97 4.06 1.88", "S -2.85 2.65 -1.19", "Hf 2.85 -4.88 -0.17", "Hf 1.48 -2.05 -0.65", "S 2.85 -2.65 1.20", "S 0.97 -4.06 -1.88", "Hf 2.81 1.49 -0.21", "S 4.44 0.42 1.32", "S 3.02 -0.53 -1.78", "Hf 0.86 4.70 0.24", "S 2.76 3.50 1.42", "S 0.55 2.37 -0.92", "Hf 4.74 -1.63 -0.18", "S 4.52 2.64 -1.51", "S -4.52 -2.64 1.51", "Hf -4.74 1.63 0.18", "S -3.03 0.53 1.78", "S -4.43 -0.42 -1.32", "Hf -0.86 -4.70 -0.24", "Hf -2.81 -1.49 0.21", "S -0.56 -2.37 0.92", "S -2.76 -3.49 -1.42"]}, "run_times": ["relaxation with r²SCAN+rVV10 in our DFT code (3 atoms): 8 s on 8 vCPUs (AMD EPYC).", "starting structures, relaxed by the learned potential PET-MAD-S 1.6 (46 atoms): 45 s on 4 vCPUs (AMD EPYC).", "r²SCAN+rVV10 relaxations in our DFT code, with searches for lower electronic states, 21 runs (46 to 47 atoms): 155 to 911 s each on 16 vCPUs (AMD EPYC).", "a search for resting places and paths, by the learned potential PET-MAD-S 1.6 (47 atoms): 403 s on 8 vCPUs (AMD EPYC).", "r²SCAN+rVV10 climbing elastic band in our DFT code, with a search for lower electronic states at its top, 4 runs (47 atoms): 1,206 to 2,369 s each on 16 vCPUs (AMD EPYC).", "single points in our DFT code, with searches for lower electronic states, by r²SCAN+rVV10, rev-vdW-DF2, RPBE, 4 runs (1 to 47 atoms): 78 to 888 s each on 16 vCPUs (AMD EPYC).", "HSE06+rVV10 single point in our DFT code, started from r²SCAN+rVV10's, with searches for lower electronic states, 4 runs (1 to 47 atoms): 27 to 52 s each on one H200.", "single points in our DFT code, with searches for lower electronic states, by r²SCAN+rVV10 (46 atoms): 260 s on 16 vCPUs (AMD EPYC).", "r²SCAN+rVV10 relaxation of the solid metal in our DFT code (1 atoms): 9 s on 8 vCPUs (AMD EPYC)."]}